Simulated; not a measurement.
{"formula": "MgSn2", "space_group": "Fddd", "property": "Mössbauer parameters", "of": {"nucleus": "119Sn"}, "method": {"name": "r²SCAN", "program": "dft", "known_error": "In our tests its isomer shifts missed 27 measured ones by 0.12 mm/s on average, and its splittings were typically a quarter off, and too large for tin(II)."}, "notes": ["The parameters are for atoms at rest. Velocities are for the γ ray of 23.87 keV. The splitting has the sign of eQVzz, for the excited level's tabulated quadrupole moment Q of −132 mb (Stone, IAEA, INDC(NDS)-0833, 2021).", "The isomer shift is against CaSnO₃ or SnO₂, from the density at the nucleus by a straight line that is fitted to the measured shifts of 27 sites. How well it ranks similar crystals hasn't been tested.", "Spin–orbit coupling is left out, which can move the gradients at and beside Sn. In our tests it moved some heavy elements' by next to nothing, and Bi's in Bi₂Se₃ by over half.", "The remaining notes are on the crystal's structure and ground state.", "r²SCAN puts grey tin, the reference for Sn, about 0.1 eV per atom too far below white tin, the metal (against the real difference in Mehl et al., arXiv:2010.07168). So a metal's formation energy can be about 0.1 eV too high for each Sn atom, as our fit to measured intermetallics also finds, with a wide scatter. That changes its energy above the hull only where elemental Sn is a competing phase."], "structure": {"origin_choice": 2, "cell": {"a": 5.943, "b": 9.425, "c": 10.643}, "sites": [["Mg", "8a", 0.125, 0.125, 0.125], ["Sn", "16f", 0.125, 0.4563, 0.125]], "relaxed_in": "r²SCAN", "starting_structure": "a calculated one from the Alexandria database"}, "values": {"sites": {"Sn": {"isomer_shift_mm_per_s": 2.64, "quadrupole_splitting_mm_per_s": -0.51, "Vzz_1e21_V_per_m2": 5.96, "asymmetry": 0.5, "Vzz_axis": "at 90° to its shortest bond (to Mg)"}}}, "ground_state": {"method": "r²SCAN", "program": "dft", "energy_above_hull_meV_per_atom": 169, "magnetic_order": "none"}, "notes_on_the_results": {"notes": ["By Löwdin's projections, Sn's valence shell holds 1.72 s and 2.85 p electrons, of which the p orbital along the axis of Vzz holds 0.86 electrons, and the two across it 1.00 each on average. These counts move charge from anions to cations, so they compare only between sites with like neighbours, and to about 0.03 electron. In our tests an imbalance of under 0.2 electron followed the gradient poorly. In a few test crystals an s electron was worth about +3.6 mm/s of shift, and a p electron −0.4.", "The remaining notes are on the crystal's structure and ground state.", "Another structure of this formula, one from the Materials Project in space group Cmmm, lies 39 meV per atom below the crystal."]}, "run_times": {"this_property": ["r²SCAN single point with electric field gradients, 2 runs (6 atoms): 5 s (1,296 k-points) and 16 s (2,880 k-points) on 16 vCPUs.", "r²SCAN single point (6 atoms, 9×9×9 k-mesh): 31 s on 4 vCPUs (Intel Xeon).", "Together these used 7.7 vCPU-minutes."]}}